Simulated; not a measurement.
{"formula": "La5AgTi2O7S5", "space_group": "Pnma", "property": "elastic stiffness", "method": {"name": "r²SCAN, from the stresses under small strains with the atoms relaxed, at 0 K", "program": "dft", "known_error": "In our tests of r²SCAN on semiconductors and insulators without moments, the bulk modulus was typically 6% from the measured one (167 crystals), and the shear modulus 4%, mostly too high (57)."}, "notes": ["The remaining notes are on the crystal's structure and ground state.", "r²SCAN puts Cu's and Ag's filled d levels too high, so such a compound's gap is typically 0.8 to 1.5 eV too narrow, and can close."], "caution": "Some of these results are doubtful; see the notes after them.", "structure": {"cell": {"a": 19.598, "b": 3.969, "c": 18.456}, "sites": [["Ag", "4c", 0.137, 0.25, 0.1528], ["La", "4c", 0.0399, 0.25, 0.8039], ["La", "4c", 0.1822, 0.25, 0.4705], ["La", "4c", 0.309, 0.25, 0.2147], ["La", "4c", 0.3934, 0.25, 0.4978], ["La", "4c", 0.4884, 0.25, 0.1229], ["Ti", "4c", 0.1968, 0.25, 0.886], ["Ti", "4c", 0.3773, 0.25, 0.8314], ["O", "4c", 0.107, 0.25, 0.9229], ["O", "4c", 0.1192, 0.25, 0.3463], ["O", "4c", 0.1708, 0.25, 0.7921], ["O", "4c", 0.2946, 0.25, 0.8936], ["O", "4c", 0.3001, 0.25, 0.401], ["O", "4c", 0.4287, 0.25, 0.2463], ["O", "4c", 0.4691, 0.25, 0.8061], ["S", "4c", 0.0254, 0.25, 0.0894], ["S", "4c", 0.129, 0.25, 0.62], ["S", "4c", 0.2199, 0.25, 0.0415], ["S", "4c", 0.3167, 0.25, 0.7211], ["S", "4c", 0.432, 0.25, 0.9669]], "relaxed_in": "r²SCAN", "starting_structure": "a measured one from the Crystallography Open Database"}, "values": {"bulk_modulus_GPa": null, "shear_modulus_GPa": null, "young_modulus_GPa": null, "poisson_ratio": null, "elastically_stable": null, "elastic_constants_GPa": null, "density_g_per_cm3": 5.42}, "ground_state": {"method": "r²SCAN", "program": "dft", "energy_above_hull_meV_per_atom": 0, "magnetic_order": "none"}, "notes_on_the_results": {"notes": ["Two cells with opposite strains lie on average 1.29 meV per atom lower than they would if their stress were linear in the strain, so the stresses give no reliable elastic constants. That happens where the structure is a shallow saddle at 0 K, so that a small strain of either sign tips its atoms off their places.", "A linear fit to the stresses all the same gives, in GPa, C₁₁ = 165, C₁₂ = 67.4, C₁₃ = 70.3, C₂₂ = 199, C₂₃ = 65.7, C₃₃ = 109, C₄₄ = 49.4, C₅₅ = 37.9, C₆₆ = 58.8 (atoms relaxed under strains of about 1%, x along a and y in the plane of a and b). Hill's mean of those gives a bulk modulus of 94.7 GPa and a shear modulus of 45.4 GPa. These numbers may be far off, and don't count as results."]}, "run_times": {"this_property": ["r²SCAN relaxation in a fixed cell for the elastic constants, 7 runs (80 atoms, 16 k-points): from 73 s (4 steps) to 3.5 min (10 steps) on 16 vCPUs (AMD EPYC), summing to 18 min."]}}